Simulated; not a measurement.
{"formula": "GaS", "space_group": "P6_3/mmc", "property": "an insulator's onset of absorption, refractive index and limiting solar efficiency", "method": {"name": "an absorption spectrum, starting from the crystal as relaxed in r²SCAN+rVV10", "program": "dft", "settings": {"gap": "own", "wavelength": 589, "thickness": 500}, "run_in": "r²SCAN+rVV10", "by_quantity": ["optical gap: r²SCAN+rVV10 with independent particles and r²SCAN+rVV10's gap, where absorption reaches 1 per μm; by direct transitions alone, 0.65 eV above the indirect gap", "birefringence: r²SCAN+rVV10 with independent particles and r²SCAN+rVV10's gap, at 589 nm; in size", "birefringence: r²SCAN+rVV10 with independent particles and r²SCAN+rVV10's gap, at long wavelengths; in size", "electronic permittivity: r²SCAN+rVV10 with independent particles and r²SCAN+rVV10's gap; a mean over directions", "refractive index: r²SCAN+rVV10 with independent particles and r²SCAN+rVV10's gap, at 589 nm; a mean over directions", "refractive index: r²SCAN+rVV10 with independent particles and r²SCAN+rVV10's gap, at long wavelengths; a mean over directions"], "in_general": "Direct transitions are summed as independent particles, usually on r²SCAN's bands, and all are moved by one shift, to the chosen method's least direct gap. Excitons, local fields, phonons and spin–orbit coupling are left out. Abbe numbers are typically a quarter too high, and absorption near the edge is often only half the measured. The DFT code gives the shifted dielectric function and the gap's transitions, from few k-points, since it interpolates by k·p theory. Our own scripts work out the absorption, indices, Kane energy and a film's limiting efficiency under NREL's ASTM G173 spectrum."}, "notes": ["Local fields would lower the index and the absorption most for light polarised perpendicular to its layers."], "values": {"photon_energy_at_which_absorption_reaches_1_per_μm_in_eV": "2.51 (by direct transitions alone, 0.65 eV above the indirect gap)", "height_of_the_onset_of_absorption_above_the_band_gap_in_eV": 0.65, "Kane_energy_of_the_transition_across_the_least_direct_gap_in_eV": 2.72, "spread_of_the_onset_of_absorption_between_polarisations_in_eV": 0.97, "absorption_coefficient_at_589_nm_in_per_μm": 0, "limiting_solar_efficiency_of_a_film_500_nm_thick_in_%": 9.3, "refractive_index_at_589_nm": 2.77, "refractive_index_at_589_nm_if_that_lies_below_the_direct_gap": 2.77, "long-wave_refractive_index_by_independent_particles": 2.57, "electronic_permittivity_by_independent_particles": 6.62, "birefringence_at_589_nm": 0.019, "birefringence_at_589_nm_if_that_lies_below_the_direct_gap": 0.019, "long-wave_birefringence_by_independent_particles": 0.046, "Abbe_number": null}, "structure": {"cell": {"a": 3.579, "c": 15.565}, "sites": [["Ga", "4f", "1/3", "2/3", 0.1717], ["S", "4f", "1/3", "2/3", 0.6029]], "relaxed_in": "r²SCAN+rVV10", "starting_structure": "a measured one from the Crystallography Open Database"}, "notes_on_the_results": {"notes": ["Optical spectrum by independent particles, in the DFT code with r²SCAN+rVV10, without excitons, local fields, phonons or spin–orbit coupling. The least direct gap is the same as in r²SCAN+rVV10, 2.24 eV. The band gap in r²SCAN+rVV10 is 1.86 eV, and without phonons nothing is absorbed between the two.", "The transition across r²SCAN+rVV10's least direct gap, at Γ, is allowed: its Kane energy 2|p|²/m is 2.72 eV, as a mean over polarisations (0.00 across c and 8.2 along c).", "Averaged over polarisations, absorption reaches 1 per μm (10⁴ cm⁻¹) at 2.51 eV, which is 0.65 eV above the band gap of 1.86 eV, and 10 per μm at 3.56 eV. At 589 nm (2.10 eV) there is none.", "Some polarisation reaches 1 per μm at 2.28 eV, and at 3.25 eV all of them do, a spread of 0.97 eV. By axis, it is first reached at 3.25 eV across c and 2.28 eV along c.", "Up to 9 eV, the mean ε₂ has peaks of 8.7 at 4.3 eV, 17 at 5.6 eV and 8.8 at 7.7 eV.", "With the ions held, the mean permittivity is 6.62 in the static limit, for a long-wave index of 2.57 and a birefringence of 0.046. At 589 nm the mean refractive index is 2.77 (2.76 across c and 2.78 along c), with a birefringence of 0.019. The mean index rises by 0.1602 from 656 to 486 nm, for an Abbe number of 11.0, which doesn't count, since the crystal absorbs at or near those wavelengths.", "Sunlight (AM1.5G) offers 17.9 mA/cm² above the band gap of 1.86 eV, of which a film 500 nm thick on a mirror, with no reflection at its front, absorbs 6.6 by direct transitions. With only the radiative loss of a perfect absorber with that gap, the film's efficiency would be 9.3%."]}, "run_times": {"this_calculation": ["r²SCAN+rVV10 single point with independent-particle optics, 2 runs (8 atoms, 128 k-points): 8 s (1 k-point for the optics, 14 empty bands) and 2.3 min (34 empty bands) on 4 vCPUs (Intel Xeon)."]}}